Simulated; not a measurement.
{"step": "AlH2(MeCp)* → AlH2* + (MeCp)*", "abbreviations": {"MeCp": "methylcyclopentadienyl, C6H7"}, "face": "Al₃Sc(111)", "about": "Part of a network of reactions for the thermal atomic layer deposition of Al3Sc on itself. The slab was cut from the crystal at rev-vdW-DF2's lattice (a = 4.094 Å), and is 7.3 Å thick, with its lowest 50% of atoms held and Al and Sc outermost. In rev-vdW-DF2 it had the lowest surface energy of 9 endings of 5 low-index faces that aren't polar, each in its smallest cell, at chemical potentials midway between those of the film's equilibria with its two neighbouring solids. In rev-vdW-DF2's tests of this slab with Cl, CO and an adatom, a finer k-mesh than the energies' moved an energy of adsorption by up to 0.03 eV (2.3%), a wider cell (where the site was the same) by 0.04 eV (2.8%), and more held layers by 0.11 eV (7.6%), where the percentages are of those energies' mean size.", "method": "Plane-wave PAW DFT in our DFT code. rev-vdW-DF2 made the structures and vibrations, from starts that learned potentials proposed, and r²SCAN+rVV10, optB88-vdW and RPBE are single points on those structures. optB88-vdW is close kin to rev-vdW-DF2, so their agreement shows little, and RPBE has no dispersion, so it binds large fragments too weakly. A star marks what is adsorbed. Each fragment is alone in its cell on a clean face, where a film that grows is crowded and rough. Energies are electronic, with no zero-point energy unless they say so. The slab is Al48Sc16, with its lowest 32 atoms held, in a cell of 1.16 nm² by 25 Å, with a dipole correction. Its k-mesh is 2×2 shifted for structures and 3×3 shifted for energies, which are extrapolated from a Gaussian smearing of 0.2 eV. Each energy had a search for lower electronic states. rev-vdW-DF2's also tested for a magnet, and the other methods have spin only where it found one. Wavenumbers are with the slab held still, so by the reduced mass the stretch of a bond to one of its atoms is too low, by up to about half where that atom is much the lighter. Reactants and products are each at their lowest found, and apart, from runs that aren't among those timed here. Free molecules and solids were relaxed in rev-vdW-DF2 too, in cells and meshes of their own, and each method has one cutoff for them and the slab. Atoms count as bonded within 1.22 times the sum of their covalent radii plus 0.1 Å, and hollows of different stacking aren't told apart.", "search": "The learned potential PET-MAD began 32 scans, and refined the lowest, which it also tried at 24 other places. Another learned potential climbed from 32 copies of the lowest tops. DFT tried 3 of the lowest paths, and a lower one may exist. Moves between sites and conformers are taken to be faster than the step. One calculator jumped between all these structures, which is the likely cause of any warning on its trajectory's energy.", "known_errors": ["Against 15 barriers of small molecules on Ru, Rh, Ir and NiAl, derived from measurements (three are those of functionals that match molecular beams, one of them RPBE), the mean absolute error was 0.41 eV (46% of the mean size) in rev-vdW-DF2, 0.50 (55%) in r²SCAN+rVV10, 0.35 (39%) in optB88-vdW and 0.16 (18%) in RPBE. On average rev-vdW-DF2 put the 7 from the gas 0.56 eV (77%) too low, the 5 splittings on the surface 0.29 eV (31%) too low and the 3 recombinations 0.28 eV (22%) too high. In rev-vdW-DF2, 29 differences between them of over 0.2 eV (0.87 on average) were 58% off, and 86% had the right sign. So rev-vdW-DF2 missed our pass mark (0.2 eV and 25%, with differences under 50% off and 85% right in sign). RPBE met it. Trends between faces are barely tested. No measured case had a halogen, a precursor or a large ligand, or was on Mo or a silicide.", "In all 26 whole reactions that were checked against tabulated enthalpies (of metal halides, carbonyls and RuO₄), all four methods put the way from the gaseous precursor to the film too far uphill, by a mean 1.6 to 1.9 eV a molecule (47% to 57% of the mean size). Their spread doesn't show this error, and how it's shared among the steps is unknown.", "A random 162 steps were searched again on PET-MAD alone, about three times as hard and from another seed. In rev-vdW-DF2 its top was over 0.1 eV lower (about 14% of a typical barrier) in 24, and that much higher in 11. Only 10 of the lower ones were converged saddles that lead to the products, and those were at most 0.5 eV lower.", "As a test of the program alone, VASP made r²SCAN+rVV10 single points on the same structures for 1099 steps of smaller fragments without spin. Its barriers differed from our DFT code's by a mean 0.004 eV (0.6% of their mean size), and by at most 0.03."], "outcome": "The top is a saddle that was converged on DFT's forces, with a negative curvature along its mode. DFT relaxations from its two sides gave the structures before and after it. Those could stop at 0.05 eV/Å, so either may be a shelf and no true minimum. It's the highest point of a path of several stages, not all of which DFT followed.", "top_above_the_reactants_eV": {"rev-vdW-DF2": 0.25, "r²SCAN+rVV10": 0.43, "optB88-vdW": 0.23, "RPBE": 0.66, "range": "0.43 eV, 110% of their mean size (0.20 eV without RPBE)"}, "top_above_the_free_molecule_eV": {"rev-vdW-DF2": -1.56, "r²SCAN+rVV10": -1.53, "optB88-vdW": -1.58, "RPBE": -0.29, "range": "1.29 eV, 104% of their mean size (0.05 eV without RPBE)", "signs": "agree"}, "reaction_energy_eV": {"rev-vdW-DF2": -0.92, "r²SCAN+rVV10": -0.77, "optB88-vdW": -0.91, "RPBE": -0.47, "range": "0.45 eV, 59% of their mean size (0.15 eV without RPBE)", "signs": "agree"}, "rates": {"about": "By transition-state theory, at kT/h over the highest in free energy of the top and the two sides, with no tunnelling, diffusion or count of equivalent paths. Where two fragments meet, a constant is per site, and is to be multiplied by both coverages. The adsorbate's atoms vibrate harmonically on a rigid slab, with imaginary modes and those under 50 cm⁻¹ raised to that, which understates the entropy of what is loosely bound.", "°C": [200, 300, 400], "forward": {"rev-vdW-DF2_zero_point_change_to_the_top_eV": -0.06, "rev-vdW-DF2_prefactor_over_the_top_at_300_°C_per_s": "2.6e+12", "log10_rate_constant_per_s": {"rev-vdW-DF2": [10.4, 10.8, 11.1], "r²SCAN+rVV10": [8.4, 9.2, 9.7], "optB88-vdW": [10.6, 10.9, 11.2], "RPBE": [5.9, 7.1, 8.0], "range": [4.7, 3.8, 3.2], "range_without_RPBE": [2.2, 1.7, 1.5]}}, "backward": {"rev-vdW-DF2_zero_point_change_to_the_top_eV": -0.04, "rev-vdW-DF2_prefactor_over_the_top_at_300_°C_per_s": "1.0e+13", "log10_rate_constant_per_s": {"rev-vdW-DF2": [1.0, 3.1, 4.6], "r²SCAN+rVV10": [0.6, 2.8, 4.4], "optB88-vdW": [1.3, 3.4, 4.8], "RPBE": [1.4, 3.4, 4.9], "range": [0.8, 0.6, 0.5], "range_without_RPBE": [0.7, 0.6, 0.4]}}, "from_the_gas": {"about": "Of an ideal gas that is trapped at every collision, and then either leaves or takes this step, on 15 sites a nm².", "collisions_per_site_and_s_at_10_Pa": [7800.0, 7100.0, 6500.0], "log10_chance_per_collision": {"rev-vdW-DF2": [0.0, 0.0, 0.0], "r²SCAN+rVV10": [0.0, 0.0, 0.0], "optB88-vdW": [0.0, 0.0, 0.0], "RPBE": [-2.6, -3.0, -3.3], "range": [2.6, 3.0, 3.3], "range_without_RPBE": [0.0, 0.0, 0.0]}}}, "in_rev-vdW-DF2": {"apart": {"AlH2(MeCp)*": "Al to 2 Al and 1 Sc; H to 1 Al; H to 1 Sc", "AlH2*": "Al to 2 Al and 1 Sc; H to 1 Sc", "(MeCp)*": "C to 1 Sc (×5)"}, "along_the_path": {"before": {"eV_against_the_top_on_the_structures_mesh": -0.08, "parting_Al1–C9_Å": 2.15, "bonded": "Al to 2 Al and 1 Sc; C to 1 Sc; H to 1 Sc"}, "top": {"eV_against_the_top_on_the_structures_mesh": 0.0, "parting_Al1–C9_Å": 2.59, "bonded": "Al to 2 Al and 1 Sc; C to 1 Sc; H to 1 Sc"}, "after": {"eV_against_the_top_on_the_structures_mesh": -1.17, "parting_Al1–C9_Å": 5.04, "bonded": "Al to 2 Al and 1 Sc; C to 1 Sc (×5); H to 1 Sc"}}, "at_the_top": {"bonds_to_the_slab_Å": {"Al1–Al(s)": [2.6, 3.12], "Al1–Sc(s)": [2.75], "C13–Sc(s)": [2.48], "H16–Sc(s)": [2.04]}, "own_bonds_Å": {"C2–C6": 1.5, "C6–C7": 1.41, "C7–C9": 1.42, "C9–C11": 1.45, "C6–C13": 1.42, "C11–C13": 1.42, "Al1–H15": 1.59, "Al1–H16": 1.67}, "bader_charge_e": -0.98, "bader_charges_e": {"Al1": 1.17, "C2": 0.02, "C6": -0.04, "C7": -0.08, "C9": -0.26, "C11": -0.22, "C13": -0.22}, "work_function_eV": {"clean": 4.43, "with_it": 4.27}, "d_band_centre_of_the_bonded_atoms_when_clean_eV": 1.95, "largest_move_of_a_slab_atom_Å": 0.21, "wavenumbers_cm-1": "93i 47 66 73 104 113 140 168 181 264 281 330 434 478 537 562 582 620 692 742 770 782 845 923 959 999 1002 1019 1031 1069 1201 1218 1311 1328 1357 1371 1417 1436 1464 1505 1861 2917 2968 3001 3020 3023 3110 3119", "structure_Å": "Al1 0.00 0.00 2.06; C2 1.64 -5.25 3.27; H3 2.43 -5.96 2.98; H4 0.70 -5.58 2.80; H5 1.51 -5.34 4.36; C6 2.00 -3.85 2.90; C7 1.19 -2.72 3.12; H8 0.17 -2.74 3.51; C9 1.93 -1.55 2.83; H10 1.80 -0.57 3.30; C11 3.24 -1.97 2.39; H12 4.12 -1.32 2.40; C13 3.28 -3.39 2.47; H14 4.19 -4.00 2.43; H15 -0.70 -0.22 3.46; H16 0.80 1.46 1.86; Sc(s) 0.71 1.43 -0.18; Al(s) -0.81 -1.12 -0.14; Al(s) 2.17 -1.03 0.08; Sc(s) 3.58 -3.57 0.01"}}, "notes": ["No barrier was sought between the gas and its adsorbed state."], "run_times": ["a search for a fragment's poses with the learned potential PET-MAD (80 atoms): 939 s on 16 vCPUs (AMD EPYC).", "a search for a step's saddles with the learned potential PET-MAD (80 atoms): 2,372 s on 16 vCPUs (AMD EPYC).", "rev-vdW-DF2 search for a saddle and its ends in our DFT code, with the learned potential PET-MAD choosing the steps, 2 runs (80 atoms): 236 to 1,016 s each on 16 vCPUs (AMD EPYC).", "rev-vdW-DF2 relaxation of a slab in our DFT code (64 atoms): 17 s on 16 vCPUs (AMD EPYC).", "rev-vdW-DF2 single point on a slab in our DFT code, with a search for lower electronic states, 3 runs (64 to 80 atoms): 14 to 227 s each on 16 vCPUs (AMD EPYC).", "r²SCAN+rVV10 single point on a slab in our DFT code, with a search for lower electronic states, 2 runs (64 to 80 atoms): 59 to 138 s each on 16 vCPUs (AMD EPYC).", "optB88-vdW single point on a slab in our DFT code, with a search for lower electronic states, 2 runs (64 to 80 atoms): 23 to 62 s each on 16 vCPUs (AMD EPYC).", "RPBE single point on a slab in our DFT code, with a search for lower electronic states, 2 runs (64 to 80 atoms): 12 to 42 s each on 16 vCPUs (AMD EPYC, Intel Xeon).", "searches for saddles and their ends with a learned potential, and not DFT (80 atoms): 27 s on one shared H100.", "rev-vdW-DF2 force constants of an adsorbate by finite differences in our DFT code, 3 runs (80 atoms): 420 to 454 s each on 16 vCPUs (AMD EPYC)."]}